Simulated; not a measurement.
{"formula": "Sr2NiIrO6", "space_group": "P1", "property": "magnetic ground state among collinear orders", "method": {"name": "r²SCAN+U (U = 2.4 eV on Ni)", "program": "dft", "known_error": "On oxides and halides with a U in our tests, it told rightly whether a magnet has a net moment or is an antiferromagnet in 158 of 184, missed measured ordered moments by 0.3 μB on average, and gave an order to 10 of 11 that really have none."}, "notes": ["The moments are spins alone, and a site's is that within a sphere whose radius is about 0.4 of its atom's shortest bond. That holds only a third to three quarters of a 4d or 5d ion's spin.", "A label such as O5 counts that element's sites, in the structure's order.", "The values with spin–orbit coupling rest on a further run, with no atom moved and the spins started along c. All the others leave it out.", "The crystal's structure is within 0.1 Å of space group C2/m.", "With spin–orbit coupling a gap in r²SCAN+U is usually too narrow, so it needn't be nearer the real one than the gap without.", "The magnetic orders were compared without spin–orbit coupling, which is strong on Ir, and can change which is lowest."], "caution": "Some of these results are doubtful; see the notes after them.", "structure": {"cell": {"a": 5.537, "b": 5.543, "c": 5.554, "alpha": 60.86, "beta": 60.31, "gamma": 60.15}, "sites": [["Sr", "1a", 0, 0, 0], ["Sr", "1a", 0.4992, 0.506, 0.4954], ["Ni", "1a", 0.7492, 0.7511, 0.7495], ["Ir", "1a", 0.2497, 0.2521, 0.2484], ["O", "1a", 0.0096, 0.4417, 0.5451], ["O", "1a", 0.0411, 0.9766, 0.4595], ["O", "1a", 0.464, 0.5241, 0.0306], ["O", "1a", 0.4888, 0.0704, 0.9456], ["O", "1a", 0.5244, 0.9859, 0.4587], ["O", "1a", 0.9676, 0.5239, 0.0448]], "relaxed_in": "r²SCAN+U (U = 2.4 eV on Ni)", "starting_structure": "a calculated one from the Materials Project"}, "values": {"magnetic_order": "antiferromagnetic", "kind_of_order_is_decided_in_this_method": true, "net_moment_μB_per_formula_unit": 0.0, "site_moments_μB": {"Ni": [1.69, -1.69], "Ir": [1.12, -1.12], "O5": [0.2, -0.2], "O6": [0.16, -0.16], "O4": [0.16, -0.16], "O1": [0.2, -0.2], "O2": [0.16, -0.16], "O3": [0.18, -0.18]}, "with_spin_orbit": {"sizes_of_spin_moments_μB": {"Ni": 1.68, "Ir": 1.05, "O": 0.17}}, "without_it_on_the_same_k_points": {"sizes_of_spin_moments_μB": {"Ni": 1.69, "Ir": 1.12, "O": 0.18}}, "list_of_orders": [{"order": "spins opposed in half of the Ir–Ni pairs at 3.91 Å and none at 3.99 Å", "energy_meV_per_magnetic_atom": -7.3}, {"order": "the ground state's order (spins opposed in half of the Ir–Ni pairs at 3.91 Å and half at 3.99 Å)", "energy_meV_per_magnetic_atom": -5.1}, {"order": "parallel spins", "energy_meV_per_magnetic_atom": 0}, {"order": "spins opposed in all of the Ir–Ni pairs at 3.91 Å and none at 3.99 Å", "energy_meV_per_magnetic_atom": 1.0}, {"order": "Ir opposed to Ni (spins opposed in all of the Ir–Ni pairs at 3.91 Å and all at 3.99 Å)", "energy_meV_per_magnetic_atom": 47}]}, "ground_state": {"method": "r²SCAN+U", "program": "dft", "energy_above_hull_meV_per_atom": 0}, "notes_on_the_results": {"notes": ["By their coarse meshes of k-points, the list's energies can be several meV off.", "The crystal's relaxation began in space group I4/m with 10 atoms in the primitive cell, and didn't keep that symmetry.", "Spins are opposed in half of the Ir–Ni pairs at 3.91 Å and in half at 3.94 Å. The spins form (111) layers 2.3 Å apart, two up and two down. The pairs that O bridges at over 140° are Ir–O–Ni at 3.91 Å (160 to 163°) and 3.94 Å (164 to 168°), half opposed.", "This is the lowest state found from eight collinear starts. The list's distances and energies, per Ni or Ir atom, are from rougher runs with fewer k-points, on the structure relaxed from parallel spins. With the two compared states relaxed and with the full k-points, this state lies 12.2 meV per Ni or Ir atom below parallel spins. The order that is lowest in the list ends 3.6 meV per Ni or Ir atom above this one. The list leaves out further states, from +7.5 up.", "The crystal has moments on Ir, which has no U, and in our tests on such compounds the gap in r²SCAN+U was typically a third of HSE06's."]}}